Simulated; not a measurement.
{"formula": "CaNbO3", "space_group": "Pnma", "property": "Bader charges", "method": {"name": "r²SCAN, with Bader's analysis of the density", "program": "our DFT code", "known_error": "In our tests on over 100 crystals, our DFT code's and VASP's mean charges of an element differed by 0.01 e in the median, and by about 0.3 e at most, in perchlorates, where our DFT code's match a calculation with all the electrons."}, "notes": ["A Bader charge is not an oxidation state: in a salt it's usually smaller, and in an alloy it also counts how the atoms share the space.", "Our own script averages the atoms' charges, and gives any maximum of the density on a bond between two like atoms of a non-metal or metalloid to those atoms.", "Electrons between the atoms, as in an electride, count as an atom's unless the density has a maximum there."], "values": {"mean_charges_e": {"Ca": 1.6, "Nb": 2.48, "O": -1.36}, "mean_basin_volumes_Å3": {"Ca": 11.8, "Nb": 10.0, "O": 13.1}}, "structure": {"cell": {"a": 5.654, "b": 7.871, "c": 5.494}, "sites": [["Ca", "4c", 0.0516, 0.25, 0.4904], ["Nb", "4a", 0, 0, 0], ["O", "4c", 0.4748, 0.25, 0.5842], ["O", "8d", 0.2043, 0.5445, 0.6999]], "relaxed_in": "r²SCAN", "starting_structure": "a calculated one from the Materials Project"}, "ground_state": {"method": "r²SCAN", "program": "our DFT code", "energy_above_hull_meV_per_atom": 62, "magnetic_order": "none"}, "run_times": {"this_property": ["Our DFT code, r²SCAN single point with Bader charges (20 atoms, 392 k-points): 16 s on 16 vCPUs (Intel Xeon)."]}}